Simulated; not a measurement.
{"material": "Cr(110) on LaInO₃(010) (orthorhombic perovskite structure)", "family": "metal films on oxides and halides", "design": {"metal": "Cr(110)", "substrate": "LaInO3(010)"}, "interface": "Cr(110) on LaInO₃(010) (orthorhombic perovskite structure)", "metal_structure": "bcc", "model": "A clean film on a clean face, at 0 K. It is strained to a common cell with at least six of its atoms to a layer, and never to a smaller one or a multiple of that, even where the two lattices match, so it usually meets the face at many different sites. The work of adhesion is the work to part them, or twice the metal's surface energy if that is less. The contact angle follows from it by the Young–Dupré equation.", "method": "r²SCAN+rVV10 with PAW at 450 eV, in our DFT code. The learned potential PET-MAD searched for the face's reconstruction and the film's placing, and DFT relaxed the lowest that it found, with the ceramic's lower half held and the film's outer layers rigid. There is no dipole correction. The ceramic's surface energy is that of the lowest reconstruction that PET-MAD found in short searches of the face's smallest cell and of larger ones, by r²SCAN+rVV10 in our DFT code, with its own PAW datasets and a smooth cutoff centred on 540 eV. It was relaxed on the slab's top, and the underside's share was taken off, so that the value is for a slab with it on both faces. A longer search might lower it. Each material's crystal, the ceramic's surface energy, the metal's and an insulator's band edges were calculated once beforehand, and aren't among this design's timed runs. The crystals and edges are from our DFT code, and a surface energy whose method isn't given above is from our DFT code.", "check_against_measurements": {"summary": "The work of adhesion was compared with published wetting, mostly read at second hand (Harding 1970, Ogino 1973, Li 1992, Gladkikh 2015, and others). Nearly all is of liquid drops, whose works were divided by 0.78, the median ratio of the liquids' measured tensions to the calculated surface energies. On 46 pairs, changes were 0.73 J/m² off, against 0.84 for predicting none, but changes of substrate alone were no better than predicting none, and Fe, Co and Ni on silica came out about 1 J/m² too low. So the least change is supported only for a change of metal. A single contact angle, fitted to all pairs, does better, at 0.60. Pairs that reacted in the laboratory were left out, though some are allowed here, such as Ti on MgO. The angle was not scored, and the height and the barrier are unchecked. Three pairs that were found later, on Y₂O₃ and BaTiO₃, were missed by 0.4 to 0.6 J/m², and leave those figures nearly as they are. Only 16 of the listed crystals were compared, so the rest are unchecked, as are films of Sb, Bi and compounds.", "properties": {"work of adhesion": {"bar": "missed, with an error in a change of 0.73 J/m² where at most 0.45 was allowed, and 73% of signs right where 80% were needed", "least_change_taken_as_resolved": "0.8 J/m²"}}, "failed": {"a work of adhesion's change between two substrates": "an error in a change of 0.68 J/m², against a bar of 0.45 and 0.60 for predicting no change"}}, "warnings": ["This face is polar, so half of its outermost plane was moved to the slab's other side. A real one may be compensated otherwise.", "A barrier below about 1 eV may be no barrier at all, since r²SCAN's Fermi level stops near its own conduction edge, which lies up to 0.8 eV below HSE06's.", "This method makes chromium far too magnetic, with 2.4 to 2.8 μB inside test films and a lattice constant of 2.945 Å in our DFT code, and 2.7 μB and 2.950 Å for the crystal in VASP, against a measured 0.62 μB and 2.884 Å (as quoted by Harris-Lee et al. 2021, arXiv:2103.02532). Held nonmagnetic, in cells of other strains, its surface energy was a quarter higher, and its work to part about 0.1 J/m² higher on three oxides and 1.0 higher on one nitride. So its values needn't be real chromium's.", "The pair was screened for reactions by a potential with no spin, which can miss this metal's."], "caution": "Some of these results are doubtful; see the notes after them.", "work_of_adhesion_J_per_m2": null, "work_to_part_J_per_m2": null, "work_to_part_before_sides_relax_J_per_m2": null, "work_to_part_by_PET_MAD_J_per_m2": null, "given_back_as_sides_relax_J_per_m2": null, "contact_angle_degrees": null, "metal_surface_energy_J_per_m2": 3.13, "ceramic_surface_energy_mean_of_both_faces_J_per_m2": 1.62, "first_layer_above_highest_ceramic_atom_angstrom": 1.12, "first_layer_to_nearest_ceramic_atom": {"Cr–In": {"least_angstrom": 2.5, "mean_angstrom": 3.06, "film_atoms": 16, "film_atoms_near_the_least": 7, "near_means_within_angstrom": 0.35}, "Cr–O": {"least_angstrom": 1.88, "mean_angstrom": 2.26, "film_atoms": 16, "film_atoms_near_the_least": 12, "near_means_within_angstrom": 0.35}, "Cr–La": {"least_angstrom": 3.57, "mean_angstrom": 4.09, "film_atoms": 16, "film_atoms_near_the_least": 4, "near_means_within_angstrom": 0.35}}, "in_the_top_angstrom_of_a_cell_of_the_bare_face": "1 In and 2 O, for the reconstruction under the film", "area_angstrom2": 101.8, "film_principal_strains": [0.0296, 0.0075], "angle_as_laid_between_film_shortest_in_plane_bond_and_face_shortest_repeat_degrees": 34.7, "k_mesh": [4, 2, 1], "electron_barrier_with_HSE06_edges_eV": 0.78, "ceramic_HSE06_gap_on_its_mesh_eV": 4.39, "barrier_range_over_the_middle_atoms_eV": 0.86, "barrier_definition": "The bulk's HSE06 conduction edge, lined up on the electrostatic potential at the slab's middle atoms, less the slab's r²SCAN+rVV10 Fermi level. The range is the span of those atoms' line-ups. That span is between single sites of a thin, relaxed slab, and isn't the mean's error. In 173 test designs the innermost atoms alone moved the mean by at most about 0.25 eV.", "bulk_HSE06_and_r2SCAN_edges_seconds_on_16_CPUs": 162, "crystals": ["LaInO₃ is indexed in Pnma, with a = 5.934 Å, b = 8.219 Å, c = 5.718 Å, as DFT relaxed it. It started from the Crystallography Open Database's entry 2013696, which PET-MAD relaxed first."], "structure_relaxed_by_PET_MAD": {"cell_angstrom": [[0.0, 5.934, 0.0], [-17.153, 0.0, 0.0], [0.0, 0.0, 26.96]], "elements": ["In", "In", "In", "O", "O", "O", "O", "O", "O", "La", "La", "La", "La", "La", "La", "O", "O", "O", "O", "O", "O", "O", "O", "O", "O", "O", "O", "In", "In", "In", "In", "In", "In", "O", "O", "O", "O", "O", "O", "La", "La", "La", "La", "La", "La", "O", "O", "O", "O", "O", "O", "O", "O", "O", "O", "O", "O", "In", "In", "In", "Cr", "Cr", "Cr", "Cr", "Cr", "Cr", "Cr", "Cr", "Cr", "Cr", "Cr", "Cr", "Cr", "Cr", "Cr", "Cr", "Cr", "Cr", "Cr", "Cr", "Cr", "Cr", "Cr", "Cr", "Cr", "Cr", "Cr", "Cr", "Cr", "Cr", "Cr", "Cr", "Cr", "Cr", "Cr", "Cr", "Cr", "Cr", "Cr", "Cr", "Cr", "Cr", "Cr", "Cr", "Cr", "Cr", "Cr", "Cr", "Cr", "Cr", "Cr", "Cr", "Cr", "Cr", "Cr", "Cr", "Cr", "Cr", "Cr", "Cr", "Cr", "Cr", "Cr", "Cr"], "positions_angstrom": [[-7.9, 3.73, 5.789], [-2.183, 3.73, 5.789], [-13.618, 3.73, 5.789], [-8.315, 2.696, 7.614], [-2.597, 2.696, 7.614], [-14.033, 2.696, 7.614], [-9.397, 4.928, 6.156], [-3.679, 4.928, 6.156], [-15.114, 4.928, 6.156], [-8.523, 0.349, 7.884], [-2.805, 0.349, 7.884], [-14.24, 0.349, 7.884], [-10.951, 3.444, 7.538], [-5.233, 3.444, 7.538], [-16.669, 3.444, 7.538], [-6.182, 2.926, 5.5], [-0.464, 2.926, 5.5], [-11.9, 2.926, 5.5], [-6.4, 5.474, 7.747], [-0.682, 5.474, 7.747], [-12.118, 5.474, 7.747], [-9.696, 4.758, 9.297], [-3.978, 4.758, 9.297], [-15.413, 4.758, 9.297], [-10.316, 1.79, 9.297], [-4.599, 1.79, 9.297], [-16.034, 1.79, 9.297], [-8.51, 2.98, 9.761], [-2.85, 2.971, 9.826], [-14.217, 2.954, 9.775], [-11.455, -0.002, 9.73], [-5.692, -0.002, 9.762], [-0.041, -0.076, 9.763], [-7.451, 1.172, 10.304], [-1.74, 1.148, 10.388], [-13.212, 1.108, 10.309], [-6.844, 4.195, 10.478], [-1.168, 4.137, 10.521], [-12.544, 4.15, 10.493], [-8.531, 5.543, 11.829], [-2.802, 5.481, 12.106], [-14.257, 5.438, 11.895], [-5.713, 2.664, 11.899], [0.079, 2.472, 11.71], [-11.311, 2.658, 11.868], [-9.218, 3.345, 11.735], [-3.64, 3.372, 11.782], [-14.979, 3.253, 11.729], [-10.683, 0.404, 11.718], [-4.985, 0.368, 11.824], [-16.489, 0.167, 11.847], [-9.544, 2.867, 14.479], [-3.172, 4.573, 14.421], [-13.911, 3.136, 14.456], [-9.421, 0.027, 14.293], [-3.091, 1.5, 14.362], [-14.065, 0.179, 14.373], [-11.491, 5.529, 13.527], [-5.965, 5.742, 13.662], [0.108, 4.992, 13.685], [-18.935, 4.564, 15.643], [-14.795, 4.598, 15.48], [-10.441, 4.206, 15.544], [-23.314, 4.321, 15.699], [-18.868, 7.543, 15.571], [-14.81, 7.585, 15.469], [-10.468, 7.355, 15.483], [-23.303, 7.476, 15.663], [-21.116, 6.094, 15.521], [-16.909, 6.271, 15.833], [-12.642, 6.137, 15.71], [-8.121, 5.973, 15.601], [-21.181, 3.076, 15.45], [-16.92, 3.129, 15.628], [-12.509, 3.103, 15.62], [-8.104, 2.932, 15.605], [-21.113, 4.538, 17.475], [-16.818, 4.578, 17.513], [-12.545, 4.58, 17.44], [-8.267, 4.53, 17.451], [-21.096, 7.51, 17.462], [-16.817, 7.609, 17.526], [-12.556, 7.546, 17.43], [-8.265, 7.459, 17.443], [-19.008, 6.034, 17.47], [-14.693, 6.052, 17.49], [-10.4, 6.003, 17.455], [-23.228, 5.995, 17.504], [-19.004, 3.086, 17.451], [-14.688, 3.099, 17.485], [-10.391, 3.035, 17.474], [-23.23, 3.015, 17.516], [-18.972, 4.547, 19.378], [-14.684, 4.547, 19.378], [-10.396, 4.547, 19.378], [-23.26, 4.547, 19.378], [-18.972, 7.514, 19.378], [-14.684, 7.514, 19.378], [-10.396, 7.514, 19.378], [-23.26, 7.514, 19.378], [-21.116, 6.031, 19.378], [-16.828, 6.031, 19.378], [-12.54, 6.031, 19.378], [-8.252, 6.031, 19.378], [-21.116, 3.064, 19.378], [-16.828, 3.064, 19.378], [-12.54, 3.064, 19.378], [-8.252, 3.064, 19.378], [-21.116, 4.547, 21.46], [-16.828, 4.547, 21.46], [-12.54, 4.547, 21.46], [-8.252, 4.547, 21.46], [-21.116, 7.514, 21.46], [-16.828, 7.514, 21.46], [-12.54, 7.514, 21.46], [-8.252, 7.514, 21.46], [-18.972, 6.031, 21.46], [-14.684, 6.031, 21.46], [-10.396, 6.031, 21.46], [-23.26, 6.031, 21.46], [-18.972, 3.064, 21.46], [-14.684, 3.064, 21.46], [-10.396, 3.064, 21.46], [-23.26, 3.064, 21.46]]}, "structure_relaxed_by_DFT": {"cell_angstrom": [[0.0, 5.934, 0.0], [-17.153, 0.0, 0.0], [0.0, 0.0, 26.96]], "elements": ["In", "In", "In", "O", "O", "O", "O", "O", "O", "La", "La", "La", "La", "La", "La", "O", "O", "O", "O", "O", "O", "O", "O", "O", "O", "O", "O", "In", "In", "In", "In", "In", "In", "O", "O", "O", "O", "O", "O", "La", "La", "La", "La", "La", "La", "O", "O", "O", "O", "O", "O", "O", "O", "O", "O", "O", "O", "In", "In", "In", "Cr", "Cr", "Cr", "Cr", "Cr", "Cr", "Cr", "Cr", "Cr", "Cr", "Cr", "Cr", "Cr", "Cr", "Cr", "Cr", "Cr", "Cr", "Cr", "Cr", "Cr", "Cr", "Cr", "Cr", "Cr", "Cr", "Cr", "Cr", "Cr", "Cr", "Cr", "Cr", "Cr", "Cr", "Cr", "Cr", "Cr", "Cr", "Cr", "Cr", "Cr", "Cr", "Cr", "Cr", "Cr", "Cr", "Cr", "Cr", "Cr", "Cr", "Cr", "Cr", "Cr", "Cr", "Cr", "Cr", "Cr", "Cr", "Cr", "Cr", "Cr", "Cr", "Cr", "Cr"], "positions_angstrom": [[-7.9, 3.73, 5.789], [-2.183, 3.73, 5.789], [-13.618, 3.73, 5.789], [-8.315, 2.696, 7.614], [-2.597, 2.696, 7.614], [-14.033, 2.696, 7.614], [-9.397, 4.928, 6.156], [-3.679, 4.928, 6.156], [-15.114, 4.928, 6.156], [-8.523, 0.349, 7.884], [-2.805, 0.349, 7.884], [-14.24, 0.349, 7.884], [-10.951, 3.444, 7.538], [-5.233, 3.444, 7.538], [-16.669, 3.444, 7.538], [-6.182, 2.926, 5.5], [-0.464, 2.926, 5.5], [-11.9, 2.926, 5.5], [-6.4, 5.474, 7.747], [-0.682, 5.474, 7.747], [-12.118, 5.474, 7.747], [-9.696, 4.758, 9.297], [-3.978, 4.758, 9.297], [-15.413, 4.758, 9.297], [-10.316, 1.79, 9.297], [-4.599, 1.79, 9.297], [-16.034, 1.79, 9.297], [-8.51, 2.98, 9.767], [-2.825, 2.993, 9.833], [-14.239, 2.957, 9.794], [-11.456, -0.001, 9.737], [-5.699, -0.002, 9.765], [-0.037, -0.054, 9.771], [-7.482, 1.148, 10.284], [-1.758, 1.155, 10.378], [-13.228, 1.111, 10.298], [-6.838, 4.187, 10.441], [-1.136, 4.147, 10.492], [-12.557, 4.153, 10.48], [-8.549, 5.544, 11.859], [-2.838, 5.54, 12.174], [-14.266, 5.459, 11.9], [-5.667, 2.697, 11.846], [0.033, 2.518, 11.765], [-11.307, 2.665, 11.864], [-9.215, 3.357, 11.721], [-3.582, 3.381, 11.796], [-15.019, 3.286, 11.736], [-10.712, 0.4, 11.724], [-5.036, 0.37, 11.819], [-16.482, 0.224, 11.828], [-9.474, 2.929, 14.445], [-3.185, 4.536, 14.481], [-13.93, 3.134, 14.528], [-9.469, -0.026, 14.399], [-2.991, 1.386, 14.262], [-13.946, 0.136, 14.355], [-11.492, 5.507, 13.544], [-5.981, 5.762, 13.694], [0.079, 5.143, 13.695], [-18.882, 4.52, 15.698], [-14.705, 4.645, 15.487], [-10.239, 4.303, 15.556], [-23.21, 4.417, 15.843], [-18.784, 7.459, 15.611], [-14.683, 7.527, 15.442], [-10.332, 7.486, 15.492], [-23.184, 7.464, 15.778], [-21.044, 6.08, 15.541], [-16.809, 6.126, 15.976], [-12.557, 6.116, 15.793], [-8.076, 5.963, 15.691], [-20.988, 2.852, 15.32], [-16.831, 3.118, 15.717], [-12.454, 3.098, 15.691], [-8.039, 2.955, 15.665], [-21.027, 4.518, 17.75], [-16.75, 4.541, 17.79], [-12.463, 4.554, 17.715], [-8.191, 4.497, 17.743], [-21.027, 7.498, 17.721], [-16.748, 7.559, 17.791], [-12.459, 7.524, 17.729], [-8.182, 7.47, 17.729], [-18.94, 6.022, 17.751], [-14.613, 6.045, 17.782], [-10.319, 5.999, 17.734], [-23.158, 5.983, 17.772], [-18.926, 3.046, 17.722], [-14.609, 3.078, 17.756], [-10.311, 3.028, 17.735], [-23.159, 3.021, 17.782], [-18.901, 4.532, 19.823], [-14.613, 4.532, 19.823], [-10.325, 4.532, 19.823], [-23.19, 4.532, 19.823], [-18.901, 7.499, 19.823], [-14.613, 7.499, 19.823], [-10.325, 7.499, 19.823], [-23.19, 7.499, 19.823], [-21.046, 6.016, 19.823], [-16.757, 6.016, 19.823], [-12.469, 6.016, 19.823], [-8.181, 6.016, 19.823], [-21.046, 3.049, 19.823], [-16.757, 3.049, 19.823], [-12.469, 3.049, 19.823], [-8.181, 3.049, 19.823], [-21.046, 4.532, 21.905], [-16.757, 4.532, 21.905], [-12.469, 4.532, 21.905], [-8.181, 4.532, 21.905], [-21.046, 7.499, 21.905], [-16.757, 7.499, 21.905], [-12.469, 7.499, 21.905], [-8.181, 7.499, 21.905], [-18.901, 6.016, 21.905], [-14.613, 6.016, 21.905], [-10.325, 6.016, 21.905], [-23.19, 6.016, 21.905], [-18.901, 3.049, 21.905], [-14.613, 3.049, 21.905], [-10.325, 3.049, 21.905], [-23.19, 3.049, 21.905]]}, "notes_on_the_results": {"warnings": ["This interface has reacted: the film has pulled 4 O out of place, breaking each one's shortest bond to the ceramic.", "The ceramic's top, from which the height is taken, is at its highest O, and 0.78 Å above the bare face's. Of the atoms in its outer 1 Å, 6 of 6 O have risen by 0.84 to 1.07 Å and 1 of 3 In has sunk by 0.20 Å. The rest have kept their heights within 0.1 Å.", "The film wasn't laid on the reconstruction whose surface energy is given, but on a costlier one. On the lower one its height, its structure and any barrier could differ a good deal."], "why_null": "Values of work_of_adhesion_J_per_m2, work_to_part_J_per_m2, work_to_part_before_sides_relax_J_per_m2, work_to_part_by_PET_MAD_J_per_m2, given_back_as_sides_relax_J_per_m2 and contact_angle_degrees that aren't known to be sound are left out."}, "run_times": ["search of a film's placings with PET-MAD (124 atoms): 228 s on 16 vCPUs (AMD EPYC).", "r²SCAN+rVV10 relaxation of a slab in our DFT code (124 atoms): 721 s on 60 vCPUs (AMD EPYC).", "r²SCAN+rVV10 relaxation of a slab in our DFT code, 7 runs (60 to 64 atoms): 109 to 904 s each on 16 vCPUs (AMD EPYC).", "r²SCAN+rVV10 levels of a slab in our DFT code (124 atoms): 175 s on 60 vCPUs (Intel Xeon)."]}